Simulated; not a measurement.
{"series": "Responses to fields and strains: Al0.75Sc0.25N with 4 X on cation sites and 4 Hf on cation sites, in a cell of 48 formula units, stress-free", "what_changes": "the element X", "about": "These values are gathered from the members' own records, and the series may have further members that aren't given here. A pair of members is compared in the methods that have both. The methods disagree on it if two put it in opposite orders, each by more than any stated margin, and it's otherwise too close to tell if one is within that margin. Signs are counted likewise. A percentage is null where the mean size is within the margin. Agreement between methods doesn't show that they're right.", "quantities": [{"quantity": "the wurtzite phase's static permittivity along c", "methods_and_checks": ["DFT, for one domain at 0 K, from structures that the learned potential PET-MAD proposed. Each functional has its own relaxations. Against measurements, the static permittivity of stress-free cells in r²SCAN+rVV10 had errors of −35 to +15% (9 values) in AlN and its alloys."], "members": [{"member": "Mg", "r²SCAN+rVV10": 13.66, "r²SCAN": 13.6, "PBEsol": 14.89, "LDA": 14.78, "HSE06": 13.58}, {"member": "Ca", "r²SCAN+rVV10": 14.21, "r²SCAN": 14.18, "PBEsol": 15.48, "LDA": 15.39, "HSE06": 14.13}, {"member": "Zn", "r²SCAN+rVV10": 13.87, "r²SCAN": 13.85, "PBEsol": 15.02, "LDA": 14.85, "HSE06": 13.77}], "agreement": {"margin": 0.05, "all methods": {"on_each_member's_sign": {"agree": 3, "disagree": 0}, "on_each_pair's_order": {"agree": 3, "disagree": 0}}, "r²SCAN against r²SCAN+rVV10": {"on_each_member's_sign": {"agree": 3, "disagree": 0}, "on_each_pair's_order": {"agree": 3, "disagree": 0}, "mean_difference": -0.0367, "mean_absolute_difference_as_percent_of_the_mean_size": 0.3, "mean_absolute_difference_in_changes_between_members_as_percent_of_their_mean_size": 7.3}, "PBEsol against r²SCAN+rVV10": {"on_each_member's_sign": {"agree": 3, "disagree": 0}, "on_each_pair's_order": {"agree": 3, "disagree": 0}, "mean_difference": 1.22, "mean_absolute_difference_as_percent_of_the_mean_size": 8.7, "mean_absolute_difference_in_changes_between_members_as_percent_of_their_mean_size": 21.8}, "LDA against r²SCAN+rVV10": {"on_each_member's_sign": {"agree": 3, "disagree": 0}, "on_each_pair's_order": {"agree": 3, "disagree": 0}, "mean_difference": 1.09, "mean_absolute_difference_as_percent_of_the_mean_size": 7.9, "mean_absolute_difference_in_changes_between_members_as_percent_of_their_mean_size": 36.4}, "HSE06 against r²SCAN+rVV10": {"on_each_member's_sign": {"agree": 3, "disagree": 0}, "on_each_pair's_order": {"agree": 3, "disagree": 0}, "mean_difference": -0.0867, "mean_absolute_difference_as_percent_of_the_mean_size": 0.6, "mean_absolute_difference_in_changes_between_members_as_percent_of_their_mean_size": 3.6}}}, {"quantity": "the wurtzite phase's e33, in C/m²", "methods_and_checks": ["DFT, for one domain at 0 K, from structures that the learned potential PET-MAD proposed. Each functional has its own relaxations. Against measurements, the constants e of stress-free cells in r²SCAN+rVV10 had errors of −13 to +24% (14 values) in AlN and its alloys."], "members": [{"member": "Mg", "r²SCAN+rVV10": 2.73, "r²SCAN": 2.61, "PBEsol": 2.97, "LDA": 3.16, "HSE06": 2.75}, {"member": "Ca", "r²SCAN+rVV10": 2.62, "r²SCAN": 2.52, "PBEsol": 2.85, "LDA": 3.04, "HSE06": 2.64}, {"member": "Zn", "r²SCAN+rVV10": 2.57, "r²SCAN": 2.46, "PBEsol": 2.77, "LDA": 2.94, "HSE06": 2.59}], "agreement": {"margin": 0.015, "all methods": {"on_each_member's_sign": {"agree": 3, "disagree": 0}, "on_each_pair's_order": {"agree": 3, "disagree": 0}}, "r²SCAN against r²SCAN+rVV10": {"on_each_member's_sign": {"agree": 3, "disagree": 0}, "on_each_pair's_order": {"agree": 3, "disagree": 0}, "mean_difference": -0.11, "mean_absolute_difference_as_percent_of_the_mean_size": 4.2, "mean_absolute_difference_in_changes_between_members_as_percent_of_their_mean_size": 12.5}, "PBEsol against r²SCAN+rVV10": {"on_each_member's_sign": {"agree": 3, "disagree": 0}, "on_each_pair's_order": {"agree": 3, "disagree": 0}, "mean_difference": 0.223, "mean_absolute_difference_as_percent_of_the_mean_size": 8.5, "mean_absolute_difference_in_changes_between_members_as_percent_of_their_mean_size": 25.0}, "LDA against r²SCAN+rVV10": {"on_each_member's_sign": {"agree": 3, "disagree": 0}, "on_each_pair's_order": {"agree": 3, "disagree": 0}, "mean_difference": 0.407, "mean_absolute_difference_as_percent_of_the_mean_size": 15.4, "mean_absolute_difference_in_changes_between_members_as_percent_of_their_mean_size": 37.5}, "HSE06 against r²SCAN+rVV10": {"on_each_member's_sign": {"agree": 3, "disagree": 0}, "on_each_pair's_order": {"agree": 3, "disagree": 0}, "mean_difference": 0.02, "mean_absolute_difference_as_percent_of_the_mean_size": 0.8, "mean_absolute_difference_in_changes_between_members_as_percent_of_their_mean_size": 0.0}}}, {"quantity": "the wurtzite phase's d33 with its plane clamped, in pm/V", "methods_and_checks": ["DFT, for one domain at 0 K, from structures that the learned potential PET-MAD proposed. Each functional has its own relaxations. Against measurements, the constants d of stress-free cells in r²SCAN+rVV10 had errors of −22 to +28% (9 values) in AlN and its alloys."], "members": [{"member": "Mg", "r²SCAN+rVV10": 14.41, "r²SCAN": 13.46, "PBEsol": 18.28, "LDA": 19.43, "HSE06": 14.69}, {"member": "Ca", "r²SCAN+rVV10": 13.74, "r²SCAN": 13.07, "PBEsol": 17.24, "LDA": 18.16, "HSE06": 14.04}, {"member": "Zn", "r²SCAN+rVV10": 12.41, "r²SCAN": 11.71, "PBEsol": 15.17, "LDA": 15.8, "HSE06": 12.7}], "agreement": {"margin": 0.05, "all methods": {"on_each_member's_sign": {"agree": 3, "disagree": 0}, "on_each_pair's_order": {"agree": 3, "disagree": 0}}, "r²SCAN against r²SCAN+rVV10": {"on_each_member's_sign": {"agree": 3, "disagree": 0}, "on_each_pair's_order": {"agree": 3, "disagree": 0}, "mean_difference": -0.773, "mean_absolute_difference_as_percent_of_the_mean_size": 5.7, "mean_absolute_difference_in_changes_between_members_as_percent_of_their_mean_size": 14.0}, "PBEsol against r²SCAN+rVV10": {"on_each_member's_sign": {"agree": 3, "disagree": 0}, "on_each_pair's_order": {"agree": 3, "disagree": 0}, "mean_difference": 3.38, "mean_absolute_difference_as_percent_of_the_mean_size": 25.0, "mean_absolute_difference_in_changes_between_members_as_percent_of_their_mean_size": 55.5}, "LDA against r²SCAN+rVV10": {"on_each_member's_sign": {"agree": 3, "disagree": 0}, "on_each_pair's_order": {"agree": 3, "disagree": 0}, "mean_difference": 4.28, "mean_absolute_difference_as_percent_of_the_mean_size": 31.6, "mean_absolute_difference_in_changes_between_members_as_percent_of_their_mean_size": 81.5}, "HSE06 against r²SCAN+rVV10": {"on_each_member's_sign": {"agree": 3, "disagree": 0}, "on_each_pair's_order": {"agree": 3, "disagree": 0}, "mean_difference": 0.29, "mean_absolute_difference_as_percent_of_the_mean_size": 2.1, "mean_absolute_difference_in_changes_between_members_as_percent_of_their_mean_size": 1.0}}}, {"quantity": "the wurtzite phase's thickness coupling kt², in %", "methods_and_checks": ["DFT, for one domain at 0 K, from structures that the learned potential PET-MAD proposed. Each functional has its own relaxations. Against measurements, the coupling of stress-free cells in r²SCAN+rVV10 had errors of −4 to +94% (7 values) in AlN and its alloys."], "members": [{"member": "Mg", "r²SCAN+rVV10": 24.6, "r²SCAN": 22.6, "PBEsol": 29.2, "LDA": 31.9, "HSE06": 25.1}, {"member": "Ca", "r²SCAN+rVV10": 22.3, "r²SCAN": 20.8, "PBEsol": 26.4, "LDA": 28.9, "HSE06": 22.8}, {"member": "Zn", "r²SCAN+rVV10": 20.6, "r²SCAN": 19.0, "PBEsol": 24.0, "LDA": 26.1, "HSE06": 21.3}], "agreement": {"margin": 0.15, "all methods": {"on_each_member's_sign": {"agree": 3, "disagree": 0}, "on_each_pair's_order": {"agree": 3, "disagree": 0}}, "r²SCAN against r²SCAN+rVV10": {"on_each_member's_sign": {"agree": 3, "disagree": 0}, "on_each_pair's_order": {"agree": 3, "disagree": 0}, "mean_difference": -1.7, "mean_absolute_difference_as_percent_of_the_mean_size": 7.6, "mean_absolute_difference_in_changes_between_members_as_percent_of_their_mean_size": 12.5}, "PBEsol against r²SCAN+rVV10": {"on_each_member's_sign": {"agree": 3, "disagree": 0}, "on_each_pair's_order": {"agree": 3, "disagree": 0}, "mean_difference": 4.03, "mean_absolute_difference_as_percent_of_the_mean_size": 17.9, "mean_absolute_difference_in_changes_between_members_as_percent_of_their_mean_size": 30.0}, "LDA against r²SCAN+rVV10": {"on_each_member's_sign": {"agree": 3, "disagree": 0}, "on_each_pair's_order": {"agree": 3, "disagree": 0}, "mean_difference": 6.47, "mean_absolute_difference_as_percent_of_the_mean_size": 28.7, "mean_absolute_difference_in_changes_between_members_as_percent_of_their_mean_size": 45.0}, "HSE06 against r²SCAN+rVV10": {"on_each_member's_sign": {"agree": 3, "disagree": 0}, "on_each_pair's_order": {"agree": 3, "disagree": 0}, "mean_difference": 0.567, "mean_absolute_difference_as_percent_of_the_mean_size": 2.5, "mean_absolute_difference_in_changes_between_members_as_percent_of_their_mean_size": 5.0}}}, {"quantity": "the wurtzite phase's C33, in GPa", "methods_and_checks": ["DFT, for one domain at 0 K, from structures that the learned potential PET-MAD proposed. Each functional has its own relaxations. Against measurements, the stiffness of stress-free cells in r²SCAN+rVV10 had errors of −16 to +14% (19 values) in AlN and its alloys."], "members": [{"member": "Mg", "r²SCAN+rVV10": 190.0, "r²SCAN": 194.0, "PBEsol": 163.0, "LDA": 163.0, "HSE06": 187.0}, {"member": "Ca", "r²SCAN+rVV10": 191.0, "r²SCAN": 193.0, "PBEsol": 165.0, "LDA": 168.0, "HSE06": 188.0}, {"member": "Zn", "r²SCAN+rVV10": 207.0, "r²SCAN": 210.0, "PBEsol": 183.0, "LDA": 186.0, "HSE06": 204.0}], "agreement": {"margin": 1.5, "all methods": {"on_each_member's_sign": {"agree": 3, "disagree": 0}, "on_each_pair's_order": {"agree": 2, "disagree": 0, "too_close_to_tell": 1}}, "r²SCAN against r²SCAN+rVV10": {"on_each_member's_sign": {"agree": 3, "disagree": 0}, "on_each_pair's_order": {"agree": 2, "disagree": 0, "too_close_to_tell": 1}, "mean_difference": 3.0, "mean_absolute_difference_as_percent_of_the_mean_size": 1.5, "mean_absolute_difference_in_changes_between_members_as_percent_of_their_mean_size": 11.8}, "PBEsol against r²SCAN+rVV10": {"on_each_member's_sign": {"agree": 3, "disagree": 0}, "on_each_pair's_order": {"agree": 2, "disagree": 0, "too_close_to_tell": 1}, "mean_difference": -25.7, "mean_absolute_difference_as_percent_of_the_mean_size": 13.1, "mean_absolute_difference_in_changes_between_members_as_percent_of_their_mean_size": 17.6}, "LDA against r²SCAN+rVV10": {"on_each_member's_sign": {"agree": 3, "disagree": 0}, "on_each_pair's_order": {"agree": 2, "disagree": 0, "too_close_to_tell": 1}, "mean_difference": -23.7, "mean_absolute_difference_as_percent_of_the_mean_size": 12.1, "mean_absolute_difference_in_changes_between_members_as_percent_of_their_mean_size": 35.3}, "HSE06 against r²SCAN+rVV10": {"on_each_member's_sign": {"agree": 3, "disagree": 0}, "on_each_pair's_order": {"agree": 2, "disagree": 0, "too_close_to_tell": 1}, "mean_difference": -3.0, "mean_absolute_difference_as_percent_of_the_mean_size": 1.5, "mean_absolute_difference_in_changes_between_members_as_percent_of_their_mean_size": 0.0}}}]}